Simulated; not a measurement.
{"step": "Si3H8* → SiH3SiHSiH3* + H*", "covered_by": "CO*, 6 in the cell, or 6.2 a nm²", "face": "CsCl-type RuSi(110)", "about": "Part of a network of reactions for the thermal atomic layer deposition of RuSi on itself. The slab was cut from the crystal at rev-vdW-DF2's lattice (a = 2.931 Å), and is 6.3 Å thick, with its lowest 50% of atoms held and Ru and Si outermost. In rev-vdW-DF2 it had the lowest surface energy of 8 endings of 5 low-index faces that aren't polar, each in its smallest cell, at chemical potentials midway between those of the film's equilibria with its two neighbouring solids. In rev-vdW-DF2's tests of this slab with Cl, CO and an adatom, a finer k-mesh than the energies' moved an energy of adsorption by up to 0.03 eV (1.5%), a wider cell (where the site was the same) by 0.02 eV (1.1%), and more held layers by 0.04 eV (2.2%), where the percentages are of those energies' mean size. The film is taken to be this form of the crystal, though it may grow in another, or be amorphous.", "method": "Plane-wave PAW DFT in our DFT code. rev-vdW-DF2 made the structures and vibrations, from starts that learned potentials proposed, and r²SCAN+rVV10, optB88-vdW and RPBE are single points on those structures. optB88-vdW is close kin to rev-vdW-DF2, so their agreement shows little. RPBE has no dispersion, so it binds large fragments too weakly, to the slab and to each other. A star marks what is adsorbed. Energies are electronic, with no zero-point energy unless they say so. PET-MAD ran with D3 dispersion. The slab is Ru32Si32, with its lowest 32 atoms held, in a cell of 0.97 nm² by 25 Å, with a dipole correction. Its k-mesh is 2×2 shifted for structures and 3×3 for energies, which are extrapolated from a Gaussian smearing of 0.2 eV. Each energy had a search for lower electronic states. rev-vdW-DF2's also tested for a magnet, and the other methods have spin only where it found one. In a bond or a structure the slab's atoms are marked (s) and the layer's (l), and z is from the slab's highest atom under the layer alone. Atoms count as bonded within 1.22 times the sum of their covalent radii plus 0.1 Å, and hollows of different stacking aren't told apart. Wavenumbers are with the slab held still, so by the reduced mass the stretch of a bond to one of its atoms is too low, by up to about half where that atom is much the lighter. The layer is held still too, so the stretch of a heavy atom's bond to one of its light atoms can be several times too low. The layer's copies are spectators, and whatever the equation names is added to them. Every structure has that same count, which stay whole on the slab but are arranged anew, and its energy is taken against the layer alone, as its own search arranged it, which needn't be the lowest way. What is added can squeeze the spectators into the rest of a small cell, which can cost more than on a wide face at this coverage. Only a metal atom that is added, bare or in a complex, may bond to spectators, and not if one of its ligands is their like. Any other bond to one counts as another species, and so as another step. Whether such a layer would form, or last at a process's temperature, isn't tested here. Each reactant and product is at its lowest found, in a cell of its own with the whole layer. But Si3H8* was sought by landing the free molecule, so a lower form may lie behind a barrier. A path may pass through such a form, and the values still count from the given one.", "the_layer_alone_in_rev-vdW-DF2": {"copies_by_their_bonds": {"C to 1 Ru": 6}}, "search": "The learned potential PET-MAD began 18 scans and 40 guesses with the bonds half made, tried tops in 64 further arrangements of the spectators, and refined the lowest. A further search put DFT's top on the clean face among the spectators. DFT tried only the lowest few paths, and a lower one may exist. Moves between sites, of the spectators too, are taken to be faster than the step.", "known_errors": ["Against 15 barriers of small molecules on Ru, Rh, Ir and NiAl, derived from measurements (three are those of functionals that match molecular beams, one of them RPBE), the mean absolute error was 0.41 eV (46% of the mean size) in rev-vdW-DF2, 0.50 (55%) in r²SCAN+rVV10, 0.35 (39%) in optB88-vdW and 0.16 (18%) in RPBE. On average rev-vdW-DF2 put the 7 from the gas 0.56 eV (77%) too low, the 5 splittings on the surface 0.29 eV (31%) too low and the 3 recombinations 0.28 eV (22%) too high. In rev-vdW-DF2, 29 differences between them of over 0.2 eV (0.87 on average) were 58% off, and 86% had the right sign. So rev-vdW-DF2 missed our pass mark (0.2 eV and 25%, with differences under 50% off and 85% right in sign). RPBE met it. Trends between faces are barely tested. No measured case had a halogen, a precursor or a large ligand, or was on Mo or a silicide.", "That check is of clean faces. Among spectators only two values were checked, water's binding among O on Ru and CO's barrier to burning among O on Rh (with 0.44 of a layer, against the measured 0.5), and the mean absolute error was 0.18 eV (20% of the mean size) in rev-vdW-DF2, 0.33 (37%) in r²SCAN+rVV10, 0.18 (21%) in optB88-vdW and 0.27 (30%) in RPBE. These are too few for a pass.", "A lower arrangement may exist. A fragment that is no step's reactant has seldom had such a start.", "Of 161 random states and tops on covered faces, a search twice as long from another seed found one lower by over 0.1 eV for 29 (18%), by 1.12 eV at most, and only a higher one for 25. It found one for 1 of the 2 that had none.", "In 14 random cases with no spin in the narrower cells, VASP's r²SCAN+rVV10 gave the saddles' heights over their two ends within 0.008 eV of this program's on average (1.0% of their mean size), and 0.04 eV at worst."], "outcome": "The top is a saddle that was converged on DFT's forces, with a negative curvature along its mode. DFT relaxations from its two sides gave the structures before and after it. Those could stop at 0.05 eV/Å, so either may be a shelf and no true minimum.", "top_above_the_reactants_eV": {"covered": {"rev-vdW-DF2": 0.84, "r²SCAN+rVV10": 0.88, "optB88-vdW": 0.82, "RPBE": 1.17, "range": "0.35 eV, 38% of their mean size (0.06 eV without RPBE)"}, "clean": {"rev-vdW-DF2": 0.67, "r²SCAN+rVV10": 0.69, "optB88-vdW": 0.6, "RPBE": 0.7}}, "top_above_the_free_molecule_eV": {"covered": {"rev-vdW-DF2": -0.36, "r²SCAN+rVV10": -0.53, "optB88-vdW": -0.26, "RPBE": 1.38, "range": "1.91 eV, 302% of their mean size (0.27 eV without RPBE)", "signs": "differ, but only by RPBE's"}, "clean": {"rev-vdW-DF2": -3.2, "r²SCAN+rVV10": -3.55, "optB88-vdW": -2.88, "RPBE": -1.65}}, "top_above_the_products_eV": {"covered": {"rev-vdW-DF2": 0.96, "r²SCAN+rVV10": 1.1, "optB88-vdW": 0.96, "RPBE": 0.91, "range": "0.19 eV, 19% of their mean size (0.14 eV without RPBE)"}, "clean": {"rev-vdW-DF2": 0.32, "r²SCAN+rVV10": 0.37, "optB88-vdW": 0.11, "RPBE": 0.31}}, "reaction_energy_eV": {"covered": {"rev-vdW-DF2": -0.12, "r²SCAN+rVV10": -0.23, "optB88-vdW": -0.13, "RPBE": 0.26, "range": "0.49 eV, 265% of their mean size (0.11 eV without RPBE)", "signs": "differ, but only by RPBE's"}}, "rise_of_the_top_from_the_clean_face_eV": {"rev-vdW-DF2": 2.83, "r²SCAN+rVV10": 3.02, "optB88-vdW": 2.61, "RPBE": 3.03, "range": "0.42 eV, 15% of their mean size (0.41 eV without RPBE)", "signs": "agree"}, "entrance": "PET-MAD pressed the molecule through the layer onto the slab and lifted it off in several ways, and DFT relaxed only the highest point of the lowest one or two, with the height of its centre held and springs that keep its bonds from stretching far, which can raise it. A point whose layer then moved by over 0.8 Å is passed over, so the easiest way in may be lower. It lay 5.4 Å from the slab, and at -0.15 eV against the free molecule in rev-vdW-DF2. So no clear barrier over the gas was seen, but the potential may hide one further in.", "rates": {"about": "By transition-state theory, at kT/h over the highest in free energy of the top and the two sides, with no tunnelling, diffusion or count of equivalent paths. Where two fragments meet, a constant is per site, and is to be multiplied by both coverages. The adsorbate's atoms vibrate harmonically on a rigid slab, with imaginary modes and those under 50 cm⁻¹ raised to that, which understates the entropy of what is loosely bound. They leave out the layer's own vibrations and the entropy of its arrangements.", "°C": [200, 300, 400], "forward": {"rev-vdW-DF2_zero_point_change_to_the_top_eV": -0.02, "rev-vdW-DF2_prefactor_over_the_top_at_300_°C_per_s": "7.4e+12", "log10_rate_constant_per_s": {"rev-vdW-DF2": [4.1, 5.7, 6.8], "r²SCAN+rVV10": [3.7, 5.3, 6.5], "optB88-vdW": [4.3, 5.8, 6.9], "RPBE": [0.6, 2.8, 4.3], "range": [3.7, 3.0, 2.6], "range_without_RPBE": [0.6, 0.5, 0.4]}}, "backward": {"rev-vdW-DF2_zero_point_change_to_the_top_eV": -0.03, "rev-vdW-DF2_prefactor_over_the_top_at_300_°C_per_s": "7.6e+12", "log10_rate_constant_per_s": {"rev-vdW-DF2": [2.9, 4.7, 5.9], "r²SCAN+rVV10": [1.4, 3.4, 4.8], "optB88-vdW": [2.9, 4.7, 5.9], "RPBE": [3.5, 5.1, 6.3], "range": [2.1, 1.7, 1.5], "range_without_RPBE": [1.5, 1.3, 1.1]}}, "from_the_gas": {"about": "Of an ideal gas that is trapped at every collision, and then either leaves or takes this step, on 15 sites a nm². It assumes a free way to where the path begins, which may be a ready hole in the layer, so the real chance may be orders of magnitude lower.", "collisions_per_site_and_s_at_10_Pa": [8400.0, 7600.0, 7000.0], "log10_chance_per_collision_if_the_way_in_is_free": {"rev-vdW-DF2": [-1.4, -1.9, -2.3], "r²SCAN+rVV10": [-0.2, -0.6, -1.1], "optB88-vdW": [-2.4, -2.8, -3.0], "RPBE": [-19.9, -17.3, -15.3], "range": [19.7, 16.7, 14.2], "range_without_RPBE": [2.2, 2.2, 1.9]}}}, "in_rev-vdW-DF2": {"apart": {"Si3H8*": "Si to 2 Ru and 1 Si; H to 1 Ru (×2)", "H*": "H to 1 Ru", "SiH3SiHSiH3*": "Si to 2 Ru; H to 1 Ru"}, "along_the_path": {"before": {"eV_against_the_top_on_the_structures_mesh": -0.54, "parting_Si5–H6_Å": 1.74, "bonded": "Si to 2 Ru; H to 1 Ru (×2)"}, "top": {"eV_against_the_top_on_the_structures_mesh": 0.0, "parting_Si5–H6_Å": 3.32, "bonded": "Si to 2 Ru and 1 Si; H to 1 Ru and 1 Si; H to 1 Ru"}, "after": {"eV_against_the_top_on_the_structures_mesh": -0.25, "parting_Si5–H6_Å": 4.68, "bonded": "Si to 2 Ru and 1 Si; H to 1 Ru (×2)"}}, "at_the_top": {"bonds_to_the_slab_Å": {"Si5–Ru(s)": [2.45, 2.69], "Si5–Si(s)": [2.87], "H6–Si(s)": [1.72], "H6–Ru(s)": [1.73], "H7–Ru(s)": [1.82]}, "own_bonds_Å": {"Si1–H2": 1.5, "Si1–H3": 1.48, "Si1–H4": 1.49, "Si1–Si5": 2.36, "Si5–H7": 1.65, "Si5–Si8": 2.36, "Si8–H9": 1.49, "Si8–H10": 1.48, "Si8–H11": 1.5}, "bader_charge_e": -0.23, "bader_charges_e": {"Si1": 1.99, "Si5": 0.47, "Si8": 1.99}, "work_function_eV": {"the_layer_alone": 5.67, "with_it": 5.28}, "wavenumbers_cm-1": "392i 54 64 88 110 126 140 176 204 217 366 398 427 447 481 494 529 811 839 890 905 915 922 1064 1209 1418 1424 2135 2142 2152 2161 2270 2279", "to_the_nearest_spectators_Å": ["H6–C(l) 2.18", "H3–C(l) 2.43", "H10–C(l) 2.51"], "structure_Å": "Si1 0.00 0.00 3.64; H2 0.11 1.22 4.50; H3 1.35 -0.34 3.15; H4 -0.57 -1.13 4.43; Si5 -1.55 0.64 1.97; H6 1.04 2.47 0.97; H7 -2.32 -0.78 1.69; Si8 -2.91 1.61 3.64; H9 -2.36 2.98 3.89; H10 -4.37 1.67 3.40; H11 -2.68 0.78 4.86; Si(s) -3.24 1.72 -0.08; Ru(s) -2.39 -0.80 -0.13; Ru(s) -0.80 1.54 -0.18; Si(s) 1.86 1.53 -0.20; Ru(s) 0.93 3.97 0.12; C(l) 0.61 4.37 1.94; C(l) 3.27 -0.96 1.78; C(l) -6.27 1.93 1.78"}}, "notes": ["In RPBE the reactant lies above the free molecule at this structure, so barriers and rates from that state mean little there."], "doubts": ["Some of these results are doubtful; see the notes after them."], "notes_on_the_results": {"doubts": ["On PET-MAD 10 of 56 starts of Si3H8* broke up, so it may split where it reaches the slab, as most of those starts put it in a ready hole in the layer. Its state is only the lowest that stayed whole.", "On PET-MAD 82 of 112 starts of Si3H8* on the clean face broke up, so it may split as it lands. Its state is only the lowest that stayed whole.", "In rev-vdW-DF2 1 of 5 starts of SiH3SiHSiH3* didn't stay as they were. The lowest of those became SiH3SiHSiH2* + H*, 2.39 eV above the given state, which may be short-lived.", "In rev-vdW-DF2 1 of 6 starts of SiH3SiHSiH3* on the clean face didn't stay as they were. The lowest of those became SiH3SiHSiH2* + H*, 0.81 eV above the given state, which may be short-lived.", "The clean face's top moves an atom of the slab by 0.78 Å, so it doesn't simply lie on the face as that was cut."]}, "run_times": ["a search for a fragment's layers with the learned potential PET-MAD (92 atoms): 1,372 s on 16 vCPUs (AMD EPYC).", "anneals by molecular dynamics, and relaxations with a learned potential, and not DFT (76 atoms): 104 s on one shared H100.", "relaxations with a learned potential, and not DFT (76 atoms): 1 s on one shared H100.", "rev-vdW-DF2 relaxation of a slab in our DFT code, 5 runs (76 atoms): 76 to 267 s each on 16 vCPUs (AMD EPYC, Intel Xeon).", "rev-vdW-DF2 single point on a slab in our DFT code, with a search for lower electronic states, 4 runs (76 to 87 atoms): 21 to 244 s each on 16 vCPUs (AMD EPYC, Intel Xeon).", "a search for a fragment's poses with the learned potential PET-MAD (75 atoms): 944 s on 16 vCPUs (AMD EPYC).", "a search for a step's saddles with the learned potential PET-MAD, 3 runs (75 to 87 atoms): 781 to 2,329 s each on 16 vCPUs (AMD EPYC, Intel Xeon).", "a search for a fragment's poses among spectators with the learned potential PET-MAD (87 atoms): 943 s on 16 vCPUs (Intel Xeon).", "rev-vdW-DF2 search for a saddle and its ends in our DFT code, with the learned potential PET-MAD choosing the steps, 3 runs (87 atoms): 376 to 2,535 s each on 16 vCPUs (AMD EPYC, Intel Xeon).", "r²SCAN+rVV10 single point on a slab in our DFT code, with a search for lower electronic states, 2 runs (76 to 87 atoms): 66 to 108 s each on 16 vCPUs (AMD EPYC).", "optB88-vdW single point on a slab in our DFT code, with a search for lower electronic states, 2 runs (76 to 87 atoms): 35 to 103 s each on 16 vCPUs (AMD EPYC, Intel Xeon).", "RPBE single point on a slab in our DFT code, with a search for lower electronic states, 2 runs (76 to 87 atoms): 74 to 80 s each on 16 vCPUs (Intel Xeon).", "rev-vdW-DF2 force constants of an adsorbate by finite differences in our DFT code, 2 runs (87 atoms): 228 to 669 s each on 16 vCPUs (AMD EPYC, Intel Xeon)."]}